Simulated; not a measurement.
{"formula": "Mn2VGa", "space_group": "Fm-3m", "property": "relaxed structure and ground state", "method": {"name": "r²SCAN0", "program": "dft", "in_general": "The crystal is relaxed with density functional theory in a plane-wave PAW code, using r²SCAN0, a hybrid of r²SCAN with a quarter of exact exchange, with spin. DFT starts from a learned potential's guess (PET-MAD or PET-OMat) where that lies near the starting structure, and from the starting structure too where the guess goes far. A few collinear magnetic orders are tried wherever a moment survives, and the relaxation keeps the starting symmetry unless such an order lowers it. All this is at 0 K, for perfectly ordered crystals, without zero-point energy, spin–orbit coupling, a Hubbard U or long-range dispersion forces. Here r²SCAN relaxes each crystal first and searches its magnetic orders. r²SCAN0 then relaxes it again on a coarser k-mesh, and its energy is corrected to the usual mesh by the change that r²SCAN shows between the two. In HSE06, where we tested it, that leaves an error of about 2 meV per atom in an insulator, and up to 20 in a metal. Where both functionals give a crystal no moments and a gap of over 0.15 eV, and r²SCAN shows that the coarser mesh displaces its structure, that is corrected in the same way.", "caveats": ["In a magnetic alloy or element, r²SCAN0 has several states of the d orbitals, and one of lower symmetry may lie below this one. In our tests in HSE06 one did in four of eight such metals, by 0.04 to 0.21 eV per atom."]}, "notes": ["In a magnetic alloy or element, r²SCAN0 has several states of the d orbitals, and one of lower symmetry may lie below this one. In our tests in HSE06 one did in four of eight such metals, by 0.04 to 0.21 eV per atom.", "r²SCAN0 began from r²SCAN's result, and ran on a coarser k-mesh. Its energy is corrected to the usual mesh by the change that r²SCAN shows between the two, which in a metal leaves it uncertain by 5 to 20 meV per atom."], "structure": {"cell": {"a": 6.252}, "sites": [["Mn", "8c", 0.25, 0.25, 0.25], ["V", "4a", 0, 0, 0], ["Ga", "4b", 0.5, 0.5, 0.5]], "relaxed_in": "r²SCAN0", "starting_structure": "a calculated one from the Materials Project", "before_relaxation": {"space_group": "Fm-3m", "cell": {"a": 6.058}, "sites": [["Mn", "8c", 0.25, 0.25, 0.25], ["V", "4a", 0, 0, 0], ["Ga", "4b", 0.5, 0.5, 0.5]]}}, "values": {"volume_Å3_per_atom": 15.27, "density_g_per_cm3": 6.27, "formation_energy_eV_per_atom": -0.419, "band_gap_eV": 0.0, "magnetic_order": "ferrimagnetic", "net_spin_moment_μB_per_formula_unit": 5.17, "largest_atomic_spin_moment_μB": 4.09}, "notes_on_the_results": {"notes": ["Relaxed Mn₂VGa: space group Fm-3m, 4 atoms in the primitive cell, 15.27 Å³ per atom, 6.27 g/cm³", "Neighbours: Mn has 4 V at 2.71 Å, 4 Ga at 2.71 Å and 6 Mn at 3.13 Å. V has 8 Mn at 2.71 Å and 6 Ga at 3.13 Å. Ga has 8 Mn at 2.71 Å and 6 V at 3.13 Å.", "Formation energy: −0.419 eV per atom, from antiferromagnetic δ-Mn (space group Im-3m, not its usual form), bcc V (space group Im-3m, ferromagnetic in the lowest state that our search found in r²SCAN0, unlike the real metal) and α-Ga (space group Cmce).", "Magnetism: ferrimagnetic, with a net moment of 5.17 μB per formula unit (μ₀M = 0.986 T). Spins are opposed in all of the Mn–V pairs at 2.71 Å and in none of the Mn–Mn pairs at 3.13 Å. The moments within atomic spheres, whose radii are about 0.4 of each atom's shortest bond and so grow with it, are Mn 4.09, V −2.58, Ga −0.05 μB. This order is the lowest that a search in r²SCAN found from eight collinear starts.", "r²SCAN had relaxed the crystal to 13.85 Å³ per atom.", "Band gap (r²SCAN0): none, so it is a metal."]}, "run_times": {"this_calculation": ["r²SCAN single point, 2 runs (spin-polarised): 6 s (4 atoms, 6×6×6 k-mesh) and 20 s (8 atoms, 256 k-points, light settings) on 4 vCPUs (Intel Xeon).", "r²SCAN relaxation (4 atoms, 9×9×9 k-mesh, spin-polarised, 5 steps): 11 s on 4 vCPUs (Intel Xeon).", "r²SCAN relaxation, 2 runs (spin-polarised): 6 s (4 atoms, 16×16×16 k-mesh, 5 steps) and 6 s (8 atoms, 392 k-points, 7 steps) on 16 vCPUs (AMD EPYC).", "r²SCAN single point, 10 runs (spin-polarised): from 5 s (4 atoms, 8×8×8 k-mesh, light settings) to 22 s (8 atoms, 864 k-points) on 4 vCPUs, summing to 1.8 min.", "r²SCAN0 single point, 2 runs (4 atoms, 432 k-points, spin-polarised): 1.8 to 2.4 min each on 16 vCPUs (AMD EPYC).", "r²SCAN0 relaxation (4 atoms, 432 k-points, spin-polarised, 5 steps): 3.3 min on 16 vCPUs (AMD EPYC).", "Together these used 2.2 vCPU-hours."]}}